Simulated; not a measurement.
{"about": "The threshold displacement energy is the least kinetic energy that one atom of a crystal has to be given for a defect to be left behind. It decides which ions and electrons damage the crystal in plasma etching, ion implantation and electron microscopy, and it depends strongly on the direction of the kick.", "case": "O, bonded to 2 Ga and 2 Zn, in InGaZnO4 (layered, Ga/Zn-ordered structure), kicked in one direction (random direction 3, along [−0.03 −1 −0.16], 44° from pointing at a bonded neighbour)", "series": ["Displacing O, bonded to 2 Ga and 2 Zn, in InGaZnO4 (layered, Ga/Zn-ordered structure), as the kick's direction (indexed in axes of about 5.8, 3.3 and 8.6 Å) changes", "Displacing an atom Q, bonded to 2 X and 2 Z, in crystals AXZQ4 of the layered, Ga/Zn-ordered structure, with the kick's direction fixed (random direction 3, along [−0.03 −1 −0.16], 44° from pointing at a bonded neighbour), as the crystal changes"], "method": "Born–Oppenheimer molecular dynamics in r²SCAN, in VASP (plane waves to 400 eV, the PAW files In_d_GW, Ga_d_GW, Zn_GW, O_GW_new, the Γ point alone, no spin, and Gaussian smearing of 0.1 eV), in a cell of 182 atoms at the lattice constants of r²SCAN. One atom of the relaxed crystal is given the kick, and our own velocity Verlet integrator moves the atoms on VASP's forces. Friction on the half of the atoms that lie farthest from the kick stands in for the rest of the crystal. A trajectory ends once every atom is back on a site of its own element, though not necessarily its first one, or once the damage has stopped changing. What is left is then relaxed, and counts as damage if an atom is still out of place and the cell lies over 0.5 eV above the perfect one. The kick is raised in strides of 20%, or more while no atom gets far, and the first stride that leaves damage is halved. Where an atom first went over 1.8 bonds and came back, at under two thirds of the threshold, the kicks 9.5% on either side are tried too. This ordered crystal stands in for the films in chips, which are mostly amorphous.", "limits": "The nuclei are classical and start at rest, with no thermal or zero-point motion, which would blur the threshold. The electrons stay in their lowest state without spin, so excited states and doping play no part. The cell as a whole is neutral, though a vacancy and an interstitial in it can take opposite charges. Damage counts as lasting if it's still there at the end, however small the barrier to its healing, so much of it may not survive at room temperature. A stronger kick doesn't always leave more damage, and a narrow window of damage can be missed between the kicks that were tried, or below them.", "tests_of_the_method": "The cell's size, the friction and the rules for ending a trajectory were tested without DFT, on 180 thresholds in eight classical models of Si, diamond, SiC, GaN, CdTe, quartz and MgO, against longer runs in cells of about 4,000 atoms with no friction, and with the damage relaxed in both. Of the thresholds for any damage, 60% were the same and 86% within 20%, but 8% differed by over a factor of 1.5, and those for a vacancy and an interstitial did about as well. In the same models a search in steps of 9.5% found a lower window of damage in a tenth of the cases, a median 30% lower. The PAW files' errors at short range are from two free atoms' energy in r²SCAN, in VASP at 400 eV, less that with all electrons, in PySCF. Of 24 relaxed vacancy–interstitial pairs that were drawn at random (in Al2O3, AlN, GaAs, Ge, MgO, Si3N4, SiC, SiGe, SiO2), and run for 0.5 ps at about 250 K, 24 lasted. ", "lab_check": "In oxides this method missed its check against measurements. It sets r²SCAN's least threshold for a vacancy and an interstitial, over 10 to 16 directions, against one study's least threshold for each atom, as measured by irradiation with electrons: Al in Al2O3, 16.4 against 18 eV (−9%, Radiation Effects 74, 181 (1983)); O in Al2O3, 21.6 against 76 eV (−72%, Radiation Effects 74, 181 (1983)); O in MgO, 19.7 against 49 eV (−60%, J. Chem. Phys. 90, 807 (1989)). Other measurements for O in Al2O3 run from 40 to 90 eV. The median error is 60%, against a pass mark of 25%. Of the 3 pairs whose measured values differ by a factor of 1.5 or more, 3 are in the right order, against a mark of 80%, and the error in their log ratios is 81% of those ratios' size, against a mark of 50%. That is 3 of the 6 atoms that were planned, and the rest were left out for their cost and their little use in chips. Our damage may be among any element and has to last only a picosecond or less, whereas a measurement is put down to one element, and sees only defects that last far longer. The cause of the miss isn't known. These lowest pairs were each run for 0.5 ps at about 280 K and at 890 K. That of O in Al2O3 healed in one of its two runs, but the next lowest, at 23.7 eV, lasted, as did the other two.", "crystal_in_r²SCAN": {"name": "InGaZnO4 (layered, Ga/Zn-ordered structure)", "axes_in_which_directions_are_indexed_Å": {"a": [5.763, 0.0, 0.001], "b": [0.0, 3.3, 0.0], "c": [0.002, 0.0, 8.599]}, "volume_per_atom_Å³": 11.68, "masses_Da": {"In": 114.82, "Ga": 69.72, "Zn": 65.38, "O": 16.0}, "shortest_distance_between_the_supercell's_images_Å": 13.2, "the_struck_atom's_bonds_Å": {"Ga": [1.88, 2.16], "Zn": [1.97, 1.98]}, "the_struck_atom's_Bader_charge": -1.29, "mean_Bader_charges": {"In": 1.94, "Ga": 1.92, "Zn": 1.32, "O": -1.29}}, "direction": {"name": "random direction 3, along [−0.03 −1 −0.16], 44° from pointing at a bonded neighbour", "unit_vector": [-0.051, -0.919, -0.392], "atoms_near_its_line": [{"element": "Zn", "ahead_Å": 1.42, "aside_Å": 1.37}, {"element": "O", "ahead_Å": 2.33, "aside_Å": 1.41}, {"element": "O", "ahead_Å": 3.03, "aside_Å": 1.3}, {"element": "Ga", "ahead_Å": 3.88, "aside_Å": 0.72}]}, "threshold_displacement_energy_in_r²SCAN": {"for_any_lasting_damage": {"eV": 16.4, "between_eV": [15.7, 17.2]}, "for_a_vacancy_and_an_interstitial": {"eV": 16.4, "between_eV": [15.7, 17.2]}, "about": "Each is the middle of the two kicks that it lies between. The second needs an empty site: one that is left over when as many sites as possible are each given an atom of their own, within 0.8 of their shortest bond, or 0.65 for an atom of another element that has a nearer site. The second is usually sought up to three times the first, or 153 eV. The first also counts switched bonds and swapped atoms, if they cost over 0.5 eV. Either counts damage among any of the crystal's elements, and not only the struck one."}, "kicks_tried_in_r²SCAN": [{"kick_eV": 11.9, "outcome": "no damage: the crystal healed", "farthest_move_of_the_struck_atom_Å": 2.15, "most_kinetic_energy_of_another_atom_eV": 1.3, "fs": 92, "steps": 48, "drift_in_energy_as_percent_of_the_kick": -1.4}, {"kick_eV": 14.3, "outcome": "no damage: the crystal healed", "farthest_move_of_the_struck_atom_Å": 2.62, "most_kinetic_energy_of_another_atom_eV": 1.4, "fs": 132, "steps": 60, "drift_in_energy_as_percent_of_the_kick": -1.5}, {"kick_eV": 15.7, "outcome": "no damage: the crystal healed, after 2 O atoms had changed places", "farthest_move_of_the_struck_atom_Å": 3.46, "most_kinetic_energy_of_another_atom_eV": 1.5, "fs": 431, "steps": 140, "drift_in_energy_as_percent_of_the_kick": -5.0}, {"kick_eV": 17.2, "outcome": "damage (empty sites: 1 O; atoms between sites or sharing one: 2 O)", "farthest_move_of_the_struck_atom_Å": 4.98, "most_kinetic_energy_of_another_atom_eV": 1.5, "stored_energy_eV": 6.19, "fs": 647, "steps": 201, "drift_in_energy_as_percent_of_the_kick": -6.3}], "course_of_the_weakest_damaging_kick_in_r²SCAN": {"kick_eV": 17.2, "columns": ["fs", "the struck atom's distance from its site, Å", "its kinetic energy, eV", "the cell's potential energy, eV"], "rows": [[3.12, 0.44, 15.82, 1.37], [3.91, 0.55, 15.06, 2.12], [5.5, 0.76, 13.2, 3.92], [8.9, 1.15, 10.23, 6.32], [12.78, 1.54, 8.72, 6.81], [19.33, 2.09, 5.89, 8.46], [28.67, 2.69, 3.5, 11.08], [43.31, 3.28, 0.9, 12.22], [64.56, 3.76, 0.53, 11.05], [94.89, 4.23, 0.24, 12.58], [138.84, 4.74, 0.04, 12.28], [209.36, 4.83, 0.3, 10.97], [313.71, 4.74, 0.02, 10.3], [467.46, 4.69, 0.06, 9.49]], "highest_potential_energy": {"eV": 12.75, "as_percent_of_the_kick": 74, "fs": 105.5, "the_struck_atom's_distance_from_its_site_Å": 4.35}, "most_kinetic_energy_of_another_atom": {"element": "O", "eV": 1.48, "fs": 20.5}, "closest_approaches_Å": {"Ga–Ga": 2.97, "Ga–In": 3.18, "Ga–O": 1.66, "Ga–Zn": 2.5, "In–In": 3.12, "In–O": 1.96, "In–Zn": 3.2, "O–O": 1.35, "O–Zn": 1.51, "Zn–Zn": 2.67}, "error_of_the_PAW_files_for_two_free_atoms_that_close_as_percent_of_the_kick": {"Ga–O": 0.7, "In–O": 0.1, "O–O": 0.2, "O–Zn": 0.9}}, "what_it_leaves_in_r²SCAN": {"kick_eV": 17.2, "the_struck_atom_ends": "sharing a site of O with an atom of O, 4.8 Å from its start", "empty_sites": [{"element": "O", "from_the_struck_atom's_site_Å": 0.0}], "atoms_out_of_place": 2, "those_atoms": [{"atom": "the struck O (number 6)", "moved_Å": 4.8, "nearest_site": "O", "from_that_site_Å": 0.88, "from_the_nearest_empty_site_or_its_periodic_image_Å": 4.8, "shares_that_site_with_number": 133, "neighbours_Å": [["O", 1.44], ["Zn", 1.95], ["Zn", 1.95]]}, {"atom": "another O (number 133)", "moved_Å": 0.57, "nearest_site": "O", "from_that_site_Å": 0.57, "from_the_nearest_empty_site_or_its_periodic_image_Å": 3.93, "shares_that_site_with_number": 6, "neighbours_Å": [["O", 1.44], ["Ga", 1.83], ["Ga", 2.0]]}], "atoms_that_took_a_like_atom's_site": 0, "stored_energy_eV": 6.19, "stored_as_percent_of_the_kick": 36}, "energies_by_method": {"about": "Single points in VASP, without spin, on the r²SCAN structures from the kick of 17.2 eV, each less the perfect cell's energy in the same method. They show how far the methods agree on the energies behind the threshold, and aren't thresholds themselves.", "potential_energy_of_its_highest_frame": {"r²SCAN": {"eV": 12.75}, "PBEsol": {"eV": 11.17, "percent_over_r²SCAN": -12.5}, "RPBE": {"eV": 12.22, "percent_over_r²SCAN": -4.2}, "HSE06": {"eV": 13.22, "percent_over_r²SCAN": 3.7}, "with_other_settings": {"r²SCAN on four k-points": {"eV": 13.94, "percent_over_r²SCAN": 9.3}, "r²SCAN at 900 eV, with the PAW files In_d_GW, Ga_d_GW, Zn_sv_GW, O_h_GW": {"eV": 12.78, "percent_over_r²SCAN": 0.2}}, "the_methods_agree_on_its_sign": true}, "energy_stored_in_the_relaxed_damage": {"r²SCAN": {"eV": 6.19}, "PBEsol": {"eV": 5.49, "percent_over_r²SCAN": -11.3}, "RPBE": {"eV": 5.72, "percent_over_r²SCAN": -7.7}, "HSE06": {"eV": 6.32, "percent_over_r²SCAN": 2.1}, "with_other_settings": {"r²SCAN on four k-points": {"eV": 6.47, "percent_over_r²SCAN": 4.6}, "r²SCAN at 900 eV, with the PAW files In_d_GW, Ga_d_GW, Zn_sv_GW, O_h_GW": {"eV": 6.21, "percent_over_r²SCAN": 0.2}}, "the_methods_agree_on_its_sign": true}, "spin": "In r²SCAN, a start from parallel moments on the atoms around the damage finds no lower state with spin."}, "projectiles_from_r²SCAN's_threshold_for_any_damage": {"about": "The least energy with which each could hand a free atom of this element 16.4 eV, in one head-on collision. These aren't a real ion's thresholds: it loses energy on its way in and pushes on several atoms at once, but in a compound can hand on more by way of another element's atom.", "ions_eV": {"H": 73.5, "He": 25.6, "B": 17.0, "F": 16.5, "Ar": 20.1, "As": 28.3, "Xe": 42.3}, "electron_keV": 108.0}, "doubts": ["Some of these results are doubtful; see the notes after them."], "structures": {"about": "Lengths are in Å, positions are Cartesian, and atoms are counted from 0.", "primitive_cell": {"symbols": ["In", "In", "Ga", "Ga", "Zn", "Zn", "O", "O", "O", "O", "O", "O", "O", "O"], "cell": [[5.7629, 0.0, 0.0012], [0.0, 3.3002, 0.0], [-2.0026, 0.0, 8.5986]], "positions": [[1.8802, 1.6501, 4.2999], [4.7616, 0.0, 4.3005], [-0.0501, 1.6501, 7.3654], [3.8104, 1.6501, 1.2344], [2.8194, 0.0, 7.2937], [0.9409, 0.0, 1.3061], [1.958, 1.6501, 0.9223], [1.8024, 1.6501, 7.6775], [3.8109, 1.6501, 3.1772], [-0.0506, 1.6501, 5.4226], [4.7297, 0.0, 1.0303], [-0.9694, 0.0, 7.5695], [0.902, 0.0, 3.2909], [2.8583, 0.0, 5.3089]]}, "struck_atom_of_the_primitive_cell": 6, "supercell_in_primitive_vectors": [[-2, -1, -1], [1, -2, -1], [1, -3, 1]], "struck_atom_of_the_supercell": {"number": 6, "starts_at": [-1.802, -8.25, -7.673]}, "supercell_after_the_kick_of_17.2_eV": {"symbols": ["In", "In", "Ga", "Ga", "Zn", "Zn", "O", "O", "O", "O", "O", "O", "O", "O", "In", "In", "Ga", "Ga", "Zn", "Zn", "O", "O", "O", "O", "O", "O", "O", "O", "In", "In", "Ga", "Ga", "Zn", "Zn", "O", "O", "O", "O", "O", "O", "O", "O", "In", "In", "Ga", "Ga", "Zn", "Zn", "O", "O", "O", "O", "O", "O", "O", "O", "In", "In", "Ga", "Ga", "Zn", "Zn", "O", "O", "O", "O", "O", "O", "O", "O", "In", "In", "Ga", "Ga", "Zn", "Zn", "O", "O", "O", "O", "O", "O", "O", "O", "In", "In", "Ga", "Ga", "Zn", "Zn", "O", "O", "O", "O", "O", "O", "O", "O", "In", "In", "Ga", "Ga", "Zn", "Zn", "O", "O", "O", "O", "O", "O", "O", "O", "In", "In", "Ga", "Ga", "Zn", "Zn", "O", "O", "O", "O", "O", "O", "O", "O", "In", "In", "Ga", "Ga", "Zn", "Zn", "O", "O", "O", "O", "O", "O", "O", "O", "In", "In", "Ga", "Ga", "Zn", "Zn", "O", "O", "O", "O", "O", "O", "O", "O", "In", "In", "Ga", "Ga", "Zn", "Zn", "O", "O", "O", "O", "O", "O", "O", "O", "In", "In", "Ga", "Ga", "Zn", "Zn", "O", "O", "O", "O", "O", "O", "O", "O"], "cell": [[-9.5233, -3.3002, -8.601], [7.7656, -6.6004, -8.5974], [3.7603, -9.9006, 8.5998]], "positions": [[-1.87, -8.25, -4.22], [1.0, -9.9, -4.25], [-3.77, -8.26, -1.23], [-0.14, -8.28, -7.33], [-0.91, -9.91, -1.29], [-2.74, -9.72, -7.27], [0.63, -11.53, -10.18], [-1.93, -8.26, -0.94], [0.03, -8.26, -5.38], [-3.81, -8.25, -3.17], [0.91, -9.88, -7.61], [-4.72, -9.9, -1.02], [-2.85, -9.85, -5.29], [-0.9, -9.93, -3.27], [-1.88, -4.96, -4.29], [1.0, -6.6, -4.29], [-3.81, -4.93, -1.24], [0.05, -4.98, -7.35], [-0.93, -6.6, -1.27], [-2.69, -6.81, -7.33], [-1.8, -5.03, -7.68], [-1.96, -4.94, -0.92], [0.05, -4.96, -5.42], [-3.82, -4.95, -3.19], [0.92, -6.65, -7.58], [-4.65, -6.62, -1.01], [-2.81, -6.63, -5.34], [-0.9, -6.59, -3.27], [3.88, -14.85, -4.3], [6.77, -16.49, -4.28], [1.96, -14.89, -1.22], [5.84, -14.85, -7.35], [4.78, -16.51, -1.3], [2.95, -16.48, -7.35], [3.99, -14.84, -7.67], [3.81, -14.85, -0.94], [5.82, -14.85, -5.41], [1.94, -14.9, -3.17], [6.76, -16.49, -7.59], [1.07, -16.6, -0.97], [2.9, -16.47, -5.36], [4.84, -16.52, -3.3], [3.87, -11.55, -4.33], [6.76, -13.19, -4.29], [1.94, -11.58, -1.22], [5.81, -11.55, -7.38], [4.82, -13.19, -1.31], [2.93, -13.18, -7.3], [3.95, -11.52, -7.67], [3.79, -11.57, -0.91], [5.81, -11.56, -5.44], [1.96, -11.57, -3.16], [6.74, -13.2, -7.58], [1.04, -13.24, -1.03], [2.89, -13.21, -5.3], [4.85, -13.2, -3.3], [1.88, -11.55, 4.3], [4.76, -13.2, 4.3], [-0.03, -11.51, 7.36], [3.8, -11.57, 1.25], [2.82, -13.2, 7.29], [0.95, -13.27, 1.3], [1.94, -11.59, 0.94], [1.81, -11.54, 7.68], [3.81, -11.55, 3.19], [-0.03, -11.53, 5.42], [4.72, -13.22, 1.04], [-0.92, -13.16, 7.56], [0.92, -13.21, 3.29], [2.85, -13.2, 5.31], [3.87, -8.25, -4.31], [6.75, -9.91, -4.34], [1.96, -8.25, -1.22], [5.8, -8.25, -7.4], [4.73, -9.92, -1.33], [2.89, -9.88, -7.3], [3.95, -8.24, -7.68], [3.81, -8.23, -0.94], [5.78, -8.27, -5.46], [1.96, -8.25, -3.16], [6.74, -9.9, -7.56], [1.06, -9.91, -1.03], [2.88, -9.9, -5.31], [4.85, -9.9, -3.31], [1.88, -8.25, 4.3], [4.76, -9.9, 4.32], [-0.08, -8.23, 7.37], [3.84, -8.23, 1.25], [2.83, -9.9, 7.3], [0.97, -9.91, 1.32], [1.98, -8.25, 0.93], [1.79, -8.26, 7.68], [3.82, -8.25, 3.19], [-0.05, -8.24, 5.43], [4.69, -9.91, 1.04], [-1.0, -9.89, 7.55], [0.91, -9.89, 3.3], [2.86, -9.9, 5.32], [3.87, -4.95, -4.3], [6.74, -6.61, -4.46], [1.94, -4.94, -1.23], [5.79, -4.94, -7.41], [4.76, -6.56, -1.33], [2.9, -6.61, -7.3], [3.92, -4.95, -7.7], [3.79, -4.91, -0.93], [5.77, -4.93, -5.48], [1.95, -4.95, -3.17], [6.73, -6.59, -7.54], [1.05, -6.6, -1.01], [2.89, -6.6, -5.31], [4.89, -6.6, -3.32], [1.88, -4.96, 4.24], [4.76, -6.6, 4.3], [-0.07, -4.92, 7.37], [3.84, -4.95, 1.21], [2.82, -6.62, 7.28], [0.96, -6.6, 1.29], [1.97, -4.93, 0.94], [1.8, -4.95, 7.66], [3.83, -4.98, 3.14], [-0.05, -4.92, 5.43], [4.76, -6.59, 1.02], [-0.98, -6.57, 7.56], [0.89, -6.6, 3.28], [2.85, -6.6, 5.3], [1.91, -1.64, 4.43], [4.79, -3.31, 4.22], [-0.37, -1.61, 7.26], [3.84, -1.67, 1.24], [2.98, -3.48, 7.21], [0.95, -3.28, 1.33], [1.99, -1.67, 0.9], [1.32, -1.69, 7.97], [3.81, -1.65, 3.18], [-0.13, -1.6, 5.41], [4.79, -3.31, 1.03], [-1.08, -3.29, 7.59], [0.9, -3.25, 3.32], [2.92, -3.4, 5.22], [1.9, 1.67, 4.14], [4.78, 0.01, 4.26], [-0.09, 1.63, 7.09], [3.84, 1.65, 1.19], [2.93, 0.23, 7.24], [0.96, -0.03, 1.28], [1.97, 1.64, 0.94], [1.65, 1.65, 7.69], [3.86, 1.69, 3.12], [-0.07, 1.64, 5.25], [4.74, -0.01, 1.02], [-1.02, 0.11, 7.65], [0.93, -0.05, 3.27], [2.89, 0.14, 5.23], [7.63, -11.55, 4.33], [10.5, -13.18, 4.19], [5.72, -11.57, 7.38], [9.57, -11.51, 1.2], [8.6, -13.18, 7.3], [6.7, -13.18, 1.3], [7.71, -11.52, 0.9], [7.58, -11.56, 7.66], [9.55, -11.52, 3.15], [5.71, -11.56, 5.44], [10.48, -13.18, 1.02], [4.78, -13.2, 7.57], [6.67, -13.2, 3.3], [8.65, -13.21, 5.3], [7.63, -8.25, 4.26], [10.52, -9.91, 4.33], [5.72, -8.26, 7.37], [9.5, -8.23, 1.33], [8.59, -9.9, 7.29], [6.67, -9.88, 1.33], [7.61, -8.19, 1.18], [7.57, -8.26, 7.69], [9.6, -8.25, 3.23], [5.72, -8.25, 5.43], [10.48, -9.86, 1.01], [4.8, -9.9, 7.58], [6.65, -9.93, 3.32], [8.62, -9.9, 5.31]]}}, "notes_on_the_results": {"doubts": ["At 15.7 eV the total energy drifted by -0.8 eV, or 5% of the kick.", "At 17.2 eV the total energy drifted by -1.1 eV, or 6% of the kick.", "On four k-points, r²SCAN's highest potential energy after the kick of 17.2 eV moves by +1.2 eV (9%), so the thresholds may depend on the k-points and the cell's size. "]}, "run_times": ["r²SCAN relaxation of the crystal's own cell in VASP (14 atoms): 1,549 s on 16 vCPUs (Intel Xeon).", "r²SCAN relaxation in VASP (182 atoms): 1,929 s on 32 vCPUs (Intel Xeon).", "a leg of a r²SCAN trajectory in VASP, 12 runs (182 atoms): 1,205 to 7,399 s each on 32 vCPUs (AMD EPYC, Intel Xeon).", "r²SCAN relaxation after a trajectory, in VASP (182 atoms): 2,600 s on 32 vCPUs (AMD EPYC).", "single points in VASP (r²SCAN, PBEsol, RPBE), 3 runs (182 atoms): 899 to 1,741 s each on 32 vCPUs (AMD EPYC, Intel Xeon).", "single point in VASP (r²SCAN), 7 runs (182 atoms): 1,360 to 4,468 s each on 32 vCPUs (AMD EPYC, Intel Xeon).", "single points in VASP (r²SCAN, HSE06), 3 runs (182 atoms): 8,028 to 10,542 s each on 32 vCPUs (AMD EPYC, Intel Xeon).", "r²SCAN single point in VASP, with Bader's charges by critic2 (182 atoms): 679 s on 32 vCPUs (Intel Xeon)."]}